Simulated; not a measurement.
{"formula": "KTeF5", "space_group": "Pbcm", "property": "infrared spectrum", "method": {"name": "r²SCAN, from the harmonic vibrations at Γ and the Born charges", "program": "dft", "known_error": "In our tests of r²SCAN on 200 measured infrared and Raman lines of 41 crystals, half of the frequencies were within 1.6% and nine in ten within 7%, soft ones worst, but no intensity was compared with a measurement."}, "notes": ["By symmetry, the optical modes are 11Ag + 12B1g + 10B2g + 9B3g, seen in Raman spectra alone; 9B1u + 11B2u + 10B3u, seen in infrared spectra alone; and 9Au, seen in neither.", "Only a few kinds of bond are examined in naming a mode's motion, so it may also stretch others.", "The lines are at their harmonic, transverse frequencies. Stability away from Γ wasn't calculated. Intensities are areas, averaged over directions and for a mole of the formula as it's written. A relative one has the largest as 100, and is null where symmetry forbids the line. Brackets give the direction of the field that is absorbed. Only the main shares of the kinetic energy are given.", "The values leave out spin–orbit coupling.", "The remaining notes are on the crystal's structure and ground state.", "The gap of a halide in r²SCAN is typically 25 to 35% too narrow, by our tests."], "values": {"infrared_active_lines": 30, "strongest_line_cm-1": 479, "its_intensity_km_per_mol": 422, "total_intensity_km_per_mol": 1458, "highest_polar_longitudinal_frequency_cm-1": 630, "lines": [{"frequency_cm-1": 27, "symmetry": "Ag", "relative_intensity": null, "raman_active": true, "kinetic_energy": "F 44%, Te 44%", "motion": "shifts TeF₅ groups"}, {"frequency_cm-1": 31, "symmetry": "B1g", "relative_intensity": null, "raman_active": true, "kinetic_energy": "Te 51%, F 46%", "motion": "shifts TeF₅ groups"}, {"frequency_cm-1": 36, "symmetry": "B2g", "relative_intensity": null, "raman_active": true, "kinetic_energy": "Te 50%, F 40%", "motion": "shifts TeF₅ groups"}, {"frequency_cm-1": 44, "symmetry": "B3u (∥ a)", "relative_intensity": 0, "raman_active": false, "kinetic_energy": "F 58%, Te 41%"}, {"frequency_cm-1": 46, "symmetry": "Ag", "relative_intensity": null, "raman_active": true, "kinetic_energy": "Te 59%, F 40%", "motion": "shifts TeF₅ groups"}, {"frequency_cm-1": 48, "symmetry": "B1g", "relative_intensity": null, "raman_active": true, "kinetic_energy": "Te 58%, F 39%", "motion": "shifts TeF₅ groups"}, {"frequency_cm-1": 49, "symmetry": "B1u (∥ c)", "relative_intensity": 0, "raman_active": false, "kinetic_energy": "F 86%", "motion": "turns TeF₅ groups"}, {"frequency_cm-1": 52, "symmetry": "B2u (∥ b)", "relative_intensity": 0, "raman_active": false, "kinetic_energy": "Te 62%, F 37%", "motion": "shifts TeF₅ groups"}, {"frequency_cm-1": 63, "symmetry": "B3g", "relative_intensity": null, "raman_active": true, "kinetic_energy": "F 95%", "motion": "turns TeF₅ groups"}, {"frequency_cm-1": 65, "symmetry": "Au", "relative_intensity": null, "raman_active": false, "kinetic_energy": "F 48%, Te 46%", "motion": "shifts TeF₅ groups"}, {"frequency_cm-1": 67, "symmetry": "B2g", "relative_intensity": null, "raman_active": true, "kinetic_energy": "F 90%", "motion": "turns TeF₅ groups"}, {"frequency_cm-1": 68, "symmetry": "B2u (∥ b)", "relative_intensity": 0, "raman_active": false, "kinetic_energy": "F 89%", "motion": "turns TeF₅ groups"}, {"frequency_cm-1": 69, "symmetry": "B1g", "relative_intensity": null, "raman_active": true, "kinetic_energy": "F 78%"}, {"frequency_cm-1": 70, "symmetry": "Au", "relative_intensity": null, "raman_active": false, "kinetic_energy": "F 84%", "motion": "turns TeF₅ groups"}, {"frequency_cm-1": 71, "symmetry": "Ag", "relative_intensity": null, "raman_active": true, "kinetic_energy": "F 84%", "motion": "turns TeF₅ groups"}, {"frequency_cm-1": 72, "symmetry": "B3g", "relative_intensity": null, "raman_active": true, "kinetic_energy": "Te 59%, F 40%", "motion": "shifts TeF₅ groups"}, {"frequency_cm-1": 77, "symmetry": "B3g", "relative_intensity": null, "raman_active": true, "kinetic_energy": "F 74%, K 25%", "motion": "turns TeF₅ groups"}, {"frequency_cm-1": 78, "symmetry": "B1u (∥ c)", "relative_intensity": 0, "raman_active": false, "kinetic_energy": "F 90%", "motion": "turns TeF₅ groups"}, {"frequency_cm-1": 78, "symmetry": "Au", "relative_intensity": null, "raman_active": false, "kinetic_energy": "F 84%, K 16%", "motion": "turns TeF₅ groups"}, {"frequency_cm-1": 82, "symmetry": "B3u (∥ a)", "relative_intensity": 0, "raman_active": false, "kinetic_energy": "F 67%, Te 26%"}, {"frequency_cm-1": 94, "symmetry": "B2g", "relative_intensity": null, "raman_active": true, "kinetic_energy": "F 97%", "motion": "turns TeF₅ groups"}, {"frequency_cm-1": 120, "symmetry": "B3g", "relative_intensity": null, "raman_active": true, "kinetic_energy": "K 71%, F 29%"}, {"frequency_cm-1": 121, "symmetry": "Ag", "relative_intensity": null, "raman_active": true, "kinetic_energy": "K 82%"}, {"frequency_cm-1": 122, "symmetry": "Au", "relative_intensity": null, "raman_active": false, "kinetic_energy": "K 75%, F 23%"}, {"frequency_cm-1": 124, "symmetry": "B1u (∥ c)", "relative_intensity": 0, "raman_active": false, "kinetic_energy": "K 82%, F 17%"}, {"frequency_cm-1": 128, "symmetry": "B3u (∥ a)", "relative_intensity": 7, "raman_active": false, "kinetic_energy": "K 74%, F 17%"}, {"frequency_cm-1": 128, "symmetry": "B2g", "relative_intensity": null, "raman_active": true, "kinetic_energy": "K 95%"}, {"frequency_cm-1": 130, "symmetry": "B2u (∥ b)", "relative_intensity": 6, "raman_active": false, "kinetic_energy": "K 74%, F 16%"}, {"frequency_cm-1": 138, "symmetry": "B1g", "relative_intensity": null, "raman_active": true, "kinetic_energy": "K 80%, F 18%"}, {"frequency_cm-1": 139, "symmetry": "B2g", "relative_intensity": null, "raman_active": true, "kinetic_energy": "K 81%, F 16%"}, {"frequency_cm-1": 141, "symmetry": "B1u (∥ c)", "relative_intensity": 22, "raman_active": false, "kinetic_energy": "K 80%, F 18%"}, {"frequency_cm-1": 149, "symmetry": "B2u (∥ b)", "relative_intensity": 2, "raman_active": false, "kinetic_energy": "F 91%", "motion": "bends TeF₅ groups"}, {"frequency_cm-1": 151, "symmetry": "B1g", "relative_intensity": null, "raman_active": true, "kinetic_energy": "K 67%, F 32%"}, {"frequency_cm-1": 153, "symmetry": "B2u (∥ b)", "relative_intensity": 2, "raman_active": false, "kinetic_energy": "K 90%"}, {"frequency_cm-1": 156, "symmetry": "Ag", "relative_intensity": null, "raman_active": true, "kinetic_energy": "F 90%", "motion": "bends TeF₅ groups"}, {"frequency_cm-1": 156, "symmetry": "B3u (∥ a)", "relative_intensity": 3, "raman_active": false, "kinetic_energy": "F 92%", "motion": "bends TeF₅ groups"}, {"frequency_cm-1": 157, "symmetry": "B1g", "relative_intensity": null, "raman_active": true, "kinetic_energy": "F 59%, K 31%", "motion": "bends TeF₅ groups"}, {"frequency_cm-1": 185, "symmetry": "Au", "relative_intensity": null, "raman_active": false, "kinetic_energy": "F 95%", "motion": "bends TeF₅ groups"}, {"frequency_cm-1": 191, "symmetry": "B2g", "relative_intensity": null, "raman_active": true, "kinetic_energy": "F 88%", "motion": "bends TeF₅ groups"}, {"frequency_cm-1": 192, "symmetry": "B1u (∥ c)", "relative_intensity": 0, "raman_active": false, "kinetic_energy": "F 90%", "motion": "bends TeF₅ groups"}, {"frequency_cm-1": 195, "symmetry": "B3g", "relative_intensity": null, "raman_active": true, "kinetic_energy": "F 95%", "motion": "bends TeF₅ groups"}, {"frequency_cm-1": 222, "symmetry": "B3g", "relative_intensity": null, "raman_active": true, "kinetic_energy": "F 99%", "motion": "bends TeF₅ groups"}, {"frequency_cm-1": 222, "symmetry": "B2g", "relative_intensity": null, "raman_active": true, "kinetic_energy": "F 98%", "motion": "bends TeF₅ groups"}, {"frequency_cm-1": 224, "symmetry": "B1u (∥ c)", "relative_intensity": 0, "raman_active": false, "kinetic_energy": "F 98%", "motion": "bends TeF₅ groups"}, {"frequency_cm-1": 225, "symmetry": "Au", "relative_intensity": null, "raman_active": false, "kinetic_energy": "F 98%", "motion": "bends TeF₅ groups"}, {"frequency_cm-1": 232, "symmetry": "B3u (∥ a)", "relative_intensity": 0, "raman_active": false, "kinetic_energy": "F 98%", "motion": "bends TeF₅ groups"}, {"frequency_cm-1": 235, "symmetry": "B1g", "relative_intensity": null, "raman_active": true, "kinetic_energy": "F 98%", "motion": "bends TeF₅ groups"}, {"frequency_cm-1": 240, "symmetry": "Ag", "relative_intensity": null, "raman_active": true, "kinetic_energy": "F 98%", "motion": "bends TeF₅ groups"}, {"frequency_cm-1": 244, "symmetry": "B2u (∥ b)", "relative_intensity": 0, "raman_active": false, "kinetic_energy": "F 93%", "motion": "bends TeF₅ groups"}, {"frequency_cm-1": 287, "symmetry": "Ag", "relative_intensity": null, "raman_active": true, "kinetic_energy": "F 73%, Te 26%", "motion": "bends TeF₅ groups"}, {"frequency_cm-1": 288, "symmetry": "B2u (∥ b)", "relative_intensity": 13, "raman_active": false, "kinetic_energy": "F 71%, Te 26%", "motion": "bends TeF₅ groups"}, {"frequency_cm-1": 291, "symmetry": "B1g", "relative_intensity": null, "raman_active": true, "kinetic_energy": "F 73%, Te 26%", "motion": "bends TeF₅ groups"}, {"frequency_cm-1": 292, "symmetry": "B3u (∥ a)", "relative_intensity": 24, "raman_active": false, "kinetic_energy": "F 75%, Te 25%", "motion": "bends TeF₅ groups"}, {"frequency_cm-1": 339, "symmetry": "B2u (∥ b)", "relative_intensity": 10, "raman_active": false, "kinetic_energy": "F 87%", "motion": "bends TeF₅ groups"}, {"frequency_cm-1": 341, "symmetry": "Ag", "relative_intensity": null, "raman_active": true, "kinetic_energy": "F 89%", "motion": "bends TeF₅ groups"}, {"frequency_cm-1": 347, "symmetry": "B3u (∥ a)", "relative_intensity": 2, "raman_active": false, "kinetic_energy": "F 91%", "motion": "bends TeF₅ groups"}, {"frequency_cm-1": 349, "symmetry": "B1g", "relative_intensity": null, "raman_active": true, "kinetic_energy": "F 90%", "motion": "bends TeF₅ groups"}, {"frequency_cm-1": 357, "symmetry": "B1u (∥ c)", "relative_intensity": 14, "raman_active": false, "kinetic_energy": "F 88%", "motion": "bends TeF₅ groups"}, {"frequency_cm-1": 358, "symmetry": "B2g", "relative_intensity": null, "raman_active": true, "kinetic_energy": "F 88%", "motion": "bends TeF₅ groups"}, {"frequency_cm-1": 361, "symmetry": "Au", "relative_intensity": null, "raman_active": false, "kinetic_energy": "F 89%", "motion": "bends TeF₅ groups"}, {"frequency_cm-1": 366, "symmetry": "B3g", "relative_intensity": null, "raman_active": true, "kinetic_energy": "F 94%", "motion": "bends TeF₅ groups"}, {"frequency_cm-1": 455, "symmetry": "B2u (∥ b)", "relative_intensity": 56, "raman_active": false, "kinetic_energy": "F 82%, Te 18%", "motion": "stretches Te–F antisymmetrically"}, {"frequency_cm-1": 470, "symmetry": "B1u (∥ c)", "relative_intensity": 0, "raman_active": false, "kinetic_energy": "F 100%", "motion": "stretches Te–F antisymmetrically"}, {"frequency_cm-1": 470, "symmetry": "B2g", "relative_intensity": null, "raman_active": true, "kinetic_energy": "F 92%", "motion": "stretches Te–F antisymmetrically"}, {"frequency_cm-1": 470, "symmetry": "Ag", "relative_intensity": null, "raman_active": true, "kinetic_energy": "F 82%, Te 18%", "motion": "stretches Te–F antisymmetrically"}, {"frequency_cm-1": 470, "symmetry": "Au", "relative_intensity": null, "raman_active": false, "kinetic_energy": "F 85%", "motion": "stretches Te–F antisymmetrically"}, {"frequency_cm-1": 479, "symmetry": "B1u (∥ c)", "relative_intensity": 100, "raman_active": false, "kinetic_energy": "F 78%, Te 21%", "motion": "stretches Te–F antisymmetrically"}, {"frequency_cm-1": 482, "symmetry": "B1g", "relative_intensity": null, "raman_active": true, "kinetic_energy": "F 81%, Te 19%", "motion": "stretches Te–F antisymmetrically"}, {"frequency_cm-1": 482, "symmetry": "B3g", "relative_intensity": null, "raman_active": true, "kinetic_energy": "F 100%", "motion": "stretches Te–F antisymmetrically"}, {"frequency_cm-1": 496, "symmetry": "B2g", "relative_intensity": null, "raman_active": true, "kinetic_energy": "F 86%", "motion": "stretches Te–F antisymmetrically"}, {"frequency_cm-1": 498, "symmetry": "B3u (∥ a)", "relative_intensity": 33, "raman_active": false, "kinetic_energy": "F 89%", "motion": "stretches Te–F"}, {"frequency_cm-1": 499, "symmetry": "Au", "relative_intensity": null, "raman_active": false, "kinetic_energy": "F 94%", "motion": "stretches Te–F antisymmetrically"}, {"frequency_cm-1": 504, "symmetry": "B1g", "relative_intensity": null, "raman_active": true, "kinetic_energy": "F 98%", "motion": "stretches Te–F"}, {"frequency_cm-1": 505, "symmetry": "B2u (∥ b)", "relative_intensity": 0, "raman_active": false, "kinetic_energy": "F 99%", "motion": "stretches Te–F"}, {"frequency_cm-1": 506, "symmetry": "Ag", "relative_intensity": null, "raman_active": true, "kinetic_energy": "F 100%", "motion": "stretches Te–F"}, {"frequency_cm-1": 506, "symmetry": "B3u (∥ a)", "relative_intensity": 29, "raman_active": false, "kinetic_energy": "F 92%", "motion": "stretches Te–F antisymmetrically"}, {"frequency_cm-1": 568, "symmetry": "B3g", "relative_intensity": null, "raman_active": true, "kinetic_energy": "F 76%, Te 24%", "motion": "stretches Te–F antisymmetrically"}, {"frequency_cm-1": 607, "symmetry": "B2u (∥ b)", "relative_intensity": 14, "raman_active": false, "kinetic_energy": "F 88%", "motion": "stretches Te–F"}, {"frequency_cm-1": 608, "symmetry": "Ag", "relative_intensity": null, "raman_active": true, "kinetic_energy": "F 88%", "motion": "stretches Te–F"}, {"frequency_cm-1": 619, "symmetry": "B1g", "relative_intensity": null, "raman_active": true, "kinetic_energy": "F 86%", "motion": "stretches Te–F"}, {"frequency_cm-1": 622, "symmetry": "B3u (∥ a)", "relative_intensity": 6, "raman_active": false, "kinetic_energy": "F 86%", "motion": "stretches Te–F"}]}, "structure": {"cell": {"a": 4.665, "b": 9.184, "c": 11.32}, "sites": [["K", "4c", 0.0071, 0.25, 0], ["Te", "4d", 0.3809, 0.0609, 0.25], ["F", "4d", 0.0968, 0.2089, 0.25], ["F", "8e", 0.1161, 0.512, 0.6268], ["F", "8e", 0.4717, 0.693, 0.1259]], "relaxed_in": "r²SCAN", "starting_structure": "a measured one from the Crystallography Open Database"}, "ground_state": {"method": "r²SCAN", "program": "dft", "energy_above_hull_meV_per_atom": 0, "magnetic_order": "none"}, "notes_on_the_results": {"notes": ["The Born charges, as means over directions and each element's atoms, are 1.25 for K, 3.71 for Te and −0.99 for F. A line's dipole needn't follow from the mean Born charges, since their principal values run from 2.93 to 4.20 for Te and from −1.90 to −0.54 for F."]}, "run_times": {"this_property": ["r²SCAN DFPT Γ-point phonons, permittivity and Born charges with their ground state (28 atoms, 24 k-points, further k-points of its own for the field's response): 55 s on 16 vCPUs (AMD EPYC)."]}}